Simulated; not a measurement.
{"formula": "TaSiSe", "space_group": "P4/nmm", "property": "optical response and colour of a metal", "method": {"name": "r²SCAN+rVV10", "program": "dft", "known_error": "In our tests on 21 metals, its reflectance near 633 nm missed the measured one by 4 percentage points in the median, but by 19 to 28 in copper, TiN and AuAl₂, and in an earlier test by 38 in VN."}, "notes": ["The spectrum is that of independent particles, without local fields or spin–orbit coupling. The free electrons' damping isn't calculated, but taken as 0.1 eV. The transitions between bands are smeared by 0.1 eV, and their lifetimes, which would smooth peaks and dips, are left out.", "A reflectance is a flat surface's at normal incidence, and the colour is that of its mirror reflection in daylight. They and ε are means over polarisations. The film is free-standing and has that mean ε, and the sunlight is AM1.5G. The sphere is far smaller than the wavelength, and a value for a range is a mean over photon energy. The dip is the lowest clear local minimum from 390 to 750 nm, and its place is only rough.", "Local fields would change ε most for light polarised perpendicular to its layers.", "The lowest plasmon is taken as the first energy at which ε₁ rises through zero with an ε₂ under 2, or under 5 if that zero is sharp. The strongest peak of energy loss can lie far higher. Over 8 eV ε₁ often grazes zero, so the plasmon can be many eV wide, and another zero could have counted. Its energy hasn't been tested against measurement."], "structure": {"origin_choice": 2, "cell": {"a": 3.408, "c": 9.521}, "sites": [["Ta", "2c", 0.25, 0.25, 0.2078], ["Si", "2a", 0.75, 0.25, 0], ["Se", "2c", 0.25, 0.25, 0.6604]], "relaxed_in": "r²SCAN+rVV10", "starting_structure": "a calculated one from the Alexandria database"}, "values": {"unscreened_plasma_energy_of_free_electrons_eV": 3.85, "least_unscreened_plasma_energy_over_polarisations_eV": 1.8, "polarisation_of_plasmon_and_onset": "across c", "lowest_plasmon_eV": 20.57, "interband_onset_eV": null, "reflectance_percent": {"450 nm": 40, "550 nm": 35, "633 nm": 39, "650 nm": 39}, "permittivity_at_633_nm": {"ε1": 7.8, "ε2": 11}, "dip_in_reflectance": {"wavelength_nm": 540, "reflectance_percent": 35}, "interband_ε2": {"0.5 eV": 20, "0.75 eV": 16, "1 eV": 9.4, "1.25 eV": 7.4, "1.5 eV": 9.7, "2 eV": 11, "3 eV": 13, "5 eV": 11}, "colour_CIELAB": {"L*": 67, "a*": 4, "b*": -4, "C*": 6}, "sunlight_absorbed_by_an_opaque_piece_percent": 57, "daylight_through_a_10_nm_film_percent": 40, "width_of_hyperbolic_range_eV": 0.12, "absorption_of_a_small_sphere_in_water_um2_per_um3": {"400 to 700 nm": 10, "700 to 1350 nm": 7.4}, "mean_interband_ε2_from_800_to_2500_nm": 12}, "ground_state": {"method": "r²SCAN+rVV10", "program": "dft", "energy_above_hull_meV_per_atom": 70, "magnetic_order": "none"}, "notes_on_the_results": {"notes": ["The free electrons' plasma energy is 3.85 eV (4.5 across c and 1.8 along c). The plasmon is given for light polarised across c, where the crystal conducts best. That polarisation's ε₁ first rises through zero at 1.19 eV, but with an ε₂ of 10 that is too damped to count as a plasmon. The lowest zero that is sharp, or has little loss, is the plasmon at 20.57 eV.", "Up to 8 eV, the mean ε₂ of the transitions between bands has local peaks of 11 at 1.9 eV, 14 at 3.2 eV, 13 at 4.8 eV and 13 at 6.7 eV. For light polarised across c, the ε₂ of the transitions between bands is already over 1 at 0.3 eV, the lowest energy that is looked at, so no onset is given. A clear window, in which it stays under 1 just above the plasmon, is looked for only where the plasmon lies under 5 eV.", "At 633 nm, depending on the polarisation, it reflects 42% across c and 35% along c, a contrast of 7 points.", "Between 0.5 and 5 eV, a small sphere of it in water absorbs with its most prominent peak at 1.14 eV, where its cross-section for each volume is 9.0 μm² per μm³ and ε is −1.8 + 11i for the polarisation that absorbs most. By 5 eV that cross-section has risen further, to 38. The sphere's plasmon needs ε₁ near −3.5 and a small ε₂.", "From 0.42 eV to 0.54 eV the crystal is hyperbolic: ε₁ is negative for one polarisation and positive for another, and in both larger in size than ε₂. The loss matters least at 0.48 eV, where ε is −71 + 42i across c and 18 + 15i along c. Its lower end is set by the positive ε₁, and just beyond it ε is 12 + 12i along c. Its upper end is set by the positive ε₁, and just beyond it ε is 19 + 20i along c."]}, "run_times": {"this_property": ["r²SCAN+rVV10 single point with independent-particle optics (6 atoms, 588 k-points, 147-point k-mesh for the optics, 77 bands, k·p interpolation between the k-points): 35 s on 4 vCPUs (AMD EPYC)."]}}